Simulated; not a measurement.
{"formula": "CsLaMo2O8", "space_group": "P-3m1", "property": "refractive index and optical absorption", "method": {"name": "r²SCAN by independent particles, moved to HSE06's gap, without excitons, local fields, phonons or spin–orbit coupling", "program": "dft", "known_error": "In our tests on 54 crystals with direct gaps over 1.2 eV, it missed the refractive index measured below the gap by 3% on average, while Abbe numbers were about a quarter too high, and absorption near the edge was often only half the measured."}, "notes": ["r²SCAN misplaces the f levels of La, so the transitions from or to them are unreliable.", "The onsets share the error of HSE06's gap. In our tests on 35 oxides of early transition metals to which it gave over 4 eV, HSE06's gap was always wider than the measured one, mostly an edge of absorption, by 1.0 eV on average.", "The remaining notes are on the crystal's structure and ground state.", "In a wide-gap oxide of Ti, V, Nb, Ta, Mo or W, the gap in r²SCAN is typically 0 to 15% below the measured edge of absorption, by our tests."], "values": {"refractive_index_at_long_wavelengths": 1.75, "electronic_permittivity": 3.07, "refractive_index_at_589_nm": 1.79, "refractive_index_at_589_nm_by_polarisation": {"across c": 1.77, "along c": 1.81}, "birefringence_at_long_wavelengths": 0.038, "birefringence_at_589_nm": 0.039, "abbe_number": 31, "onset_of_direct_absorption_at_1_per_μm_eV": 5.7, "onset_above_band_gap_eV": 0.05, "onset_of_direct_absorption_at_10_per_μm_eV": 5.85, "direct_absorption_at_589_nm_per_μm": 0, "efficiency_of_an_ideal_solar_cell_0.5_μm_thick_by_direct_absorption_percent": 0.0}, "structure": {"cell": {"a": 6.15, "c": 8.357}, "sites": [["Cs", "1a", 0, 0, 0], ["La", "1b", 0, 0, 0.5], ["Mo", "2d", "1/3", "2/3", 0.2497], ["O", "2d", "1/3", "2/3", 0.0437], ["O", "6i", 0.1751, 0.8249, 0.3193]], "relaxed_in": "r²SCAN", "starting_structure": "a calculated one from the Open Quantum Materials Database"}, "ground_state": {"method": "r²SCAN", "program": "dft", "energy_above_hull_meV_per_atom": 45, "magnetic_order": "none"}, "notes_on_the_results": {"notes": ["Every transition is moved up by 1.03 eV, which makes the least direct gap 5.69 eV, as in HSE06. The band gap in HSE06 is 5.65 eV, and without phonons nothing is absorbed between the two.", "The transition across r²SCAN's least direct gap, at Γ, is allowed: its Kane energy 2|p|²/m is 1.04 eV, as a mean over polarisations (0.70 across c and 1.7 along c). Several states lie at each end, and the Kane energy is summed over those at one end. Another strong transition lies only 0.15 eV higher, and isn't counted.", "The polarisations' onsets lie close together: their spread, from where one reaches 1 per μm to where all do, is 0.01 eV.", "Up to 13 eV, the mean ε₂, smoothed by 0.1 eV, has peaks of 6.0 at 6.2 eV, 2.7 at 7.3 eV, 5.3 at 8.7 eV and 3.1 at 10.9 eV.", "The remaining notes are on the crystal's structure and ground state.", "The crystal lies 45 meV per atom above another structure of this formula, one from our own calculations in space group P4/nnc."]}, "run_times": {"this_property": ["HSE06 single point with band energies (12 atoms, 18 k-points, bands at 2 k-points): 12 s on 16 vCPUs (AMD EPYC).", "r²SCAN single point with independent-particle optics (12 atoms, 72 k-points, 122 bands, k·p interpolation between the k-points): 42 s on 4 vCPUs (AMD EPYC).", "r²SCAN single point with independent-particle optics (12 atoms, 72 k-points, 1 k-point for the optics, 52 empty bands): 14 s on 4 vCPUs (AMD EPYC).", "Together these used 6.9 vCPU-minutes."]}}